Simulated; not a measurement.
{"formula": "Ta2NbPd8", "space_group": "C2/m", "property": "plasma frequency and Fermi velocity", "method": {"name": "r²SCAN", "program": "The DFT code and BoltzTraP2 26.3.1", "known_error": "In our tests on 28 metals, its plasma frequencies missed the measured ones by 13% in the median and were mostly too high, most of all in the magnets Fe and FeSn, at 1.7 and 2.6 times the measured."}, "notes": ["BoltzTraP2 interpolated the bands from 914 irreducible k-points. The sums over the Fermi surface are at 300 K, without spin–orbit coupling. The plasma frequency is Drude's, unscreened. All electrons are taken to have one mean free path λ, which isn't calculated. Correlations that make electrons heavier are left out."], "structure": {"cell": {"a": 14.078, "b": 3.989, "c": 6.437, "beta": 108.87}, "sites": [["Ta", "4i", 0.2821, 0, 0.3438], ["Nb", "2a", 0, 0, 0], ["Pd", "4i", 0.1016, 0, 0.447], ["Pd", "4i", 0.1795, 0, 0.911], ["Pd", "4i", 0.3565, 0, 0.8055], ["Pd", "4i", 0.4583, 0, 0.2653]], "relaxed_in": "r²SCAN", "starting_structure": "a calculated one from the Alexandria database"}, "values": {"plasma_frequency_eV": 2.58, "rms_fermi_velocity_1e5_m_per_s": 2.56, "resistivity_times_mean_free_path_1e-16_ohm_m2": 21.8, "lowest_plasma_frequency_eV": 1.96, "highest_plasma_frequency_eV": 3.18, "resistivity_times_mean_free_path_along_best_axis_1e-16_ohm_m2": 14.1, "resistivity_times_mean_free_path_along_worst_axis_1e-16_ohm_m2": 35.9}, "ground_state": {"method": "r²SCAN", "program": "dft", "energy_above_hull_meV_per_atom": 74, "magnetic_order": "none"}, "notes_on_the_results": {"notes": ["The plasma frequency is 3.18 eV along b, 2.43 at 21° from [101] and 1.96 at 22° from [10−1], with a root mean square of 2.58. On their own k-mesh, these sums have 0.60 states per eV and atom at the Fermi level.", "The resistivity times λ is 14.1 × 10⁻¹⁶ Ω m² along b, 25.9 at 22° from [101] and 35.9 at 20° from [10−1], with a harmonic mean of 21.8."]}, "run_times": {"this_property": ["r²SCAN single point with band energies, 5 runs (11 atoms, 270 k-points): from 7 s (bands at 121 k-points) to 38 s (bands at 914 k-points) on 16 vCPUs, summing to 1.8 min.", "BoltzTraP2, band interpolation and Boltzmann transport, 3 runs (11 atoms, 6 bands): from 2 s (121 irreducible k-points) to 6 s (914 irreducible k-points) on 4 vCPUs (AMD EPYC), summing to 12 s.", "Together these used 30 vCPU-minutes."]}}